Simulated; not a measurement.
{"series": "adsorption of a growth species, as the crystal changes (reaction: GaH(g) → GaH*; face: (000-1); cover: H; with one top atom in four uncovered)", "what_changes": "the crystal", "about": "These values are gathered from the members' own records, and the series may have further members that aren't given here. A pair of members is compared in the methods that have both. The methods disagree on it if two put it in opposite orders, each by more than any stated margin, and it's otherwise too close to tell if one is within that margin. Signs are counted likewise. A percentage is null where the mean size is within the margin. Agreement between methods doesn't show that they're right.", "quantities": [{"quantity": "the adsorption energy, in eV", "methods_and_checks": ["Plane-wave PAW DFT on slabs in the DFT code, with no zero-point terms. A learned potential proposed the structures, r²SCAN+rVV10 converged them, and any other method is a single point on those. This sort of step hasn't been checked against measurements. Where 17 of our saddles' energies from the gas were set against experiments, mostly for small molecules on silicon and metals, r²SCAN+rVV10 was off by 0.38 eV on average (70% of their mean size), and too low in 16. On the same structures the error was 0.30 eV (55%) in rev-vdW-DF2, 0.28 eV (51%) in RPBE. RPBE has no dispersion term, so can put a state that dispersion binds, as it does a large adsorbed molecule, far too high. The methods' agreement is therefore also counted without it."], "members": [{"member": "GaN", "r²SCAN+rVV10": -1.58, "HSE06-D3(BJ)": -1.64, "rev-vdW-DF2": -1.33, "RPBE": -0.8, "ωB97M-V": -1.44}, {"member": "InN", "r²SCAN+rVV10": -1.72, "HSE06-D3(BJ)": -1.72, "rev-vdW-DF2": -1.41, "RPBE": -0.9}], "agreement": {"margin": 0.03, "all methods but RPBE": {"on_each_member's_sign": {"agree": 2, "disagree": 0}, "on_each_pair's_order": {"agree": 1, "disagree": 0}}, "all methods": {"on_each_member's_sign": {"agree": 2, "disagree": 0}, "on_each_pair's_order": {"agree": 1, "disagree": 0}}, "HSE06-D3(BJ) against r²SCAN+rVV10": {"on_each_member's_sign": {"agree": 2, "disagree": 0}, "on_each_pair's_order": {"agree": 1, "disagree": 0}, "mean_difference": -0.03, "mean_absolute_difference_as_percent_of_the_mean_size": 1.8, "mean_absolute_difference_in_changes_between_members_as_percent_of_their_mean_size": 42.9}, "rev-vdW-DF2 against r²SCAN+rVV10": {"on_each_member's_sign": {"agree": 2, "disagree": 0}, "on_each_pair's_order": {"agree": 1, "disagree": 0}, "mean_difference": 0.28, "mean_absolute_difference_as_percent_of_the_mean_size": 17.0, "mean_absolute_difference_in_changes_between_members_as_percent_of_their_mean_size": 42.9}, "RPBE against r²SCAN+rVV10": {"on_each_member's_sign": {"agree": 2, "disagree": 0}, "on_each_pair's_order": {"agree": 1, "disagree": 0}, "mean_difference": 0.8, "mean_absolute_difference_as_percent_of_the_mean_size": 48.5, "mean_absolute_difference_in_changes_between_members_as_percent_of_their_mean_size": 28.6}}}]}